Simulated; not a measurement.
{"formula": "Ta2Ir2Au", "space_group": "P4/mbm", "property": "Bader charges", "method": {"name": "r²SCAN, with Bader's analysis of the density", "program": "our DFT code", "known_error": "In our tests on over 100 crystals, our DFT code's and VASP's mean charges of an element differed by 0.01 e in the median, and by about 0.3 e at most, in perchlorates, where our DFT code's match a calculation with all the electrons."}, "notes": ["A Bader charge is not an oxidation state: in a salt it's usually smaller, and in an alloy it also counts how the atoms share the space.", "Our own script averages the atoms' charges, and gives any maximum of the density on a bond between two like atoms of a non-metal or metalloid to those atoms.", "Electrons between the atoms, as in an electride, count as an atom's unless the density has a maximum there.", "The values leave out spin–orbit coupling."], "structure": {"cell": {"a": 7.604, "c": 2.921}, "sites": [["Ta", "4g", 0.1627, 0.6627, 0], ["Ir", "4h", 0.3672, 0.8672, 0.5], ["Au", "2b", 0, 0, 0.5]], "relaxed_in": "r²SCAN", "starting_structure": "a calculated one from the Alexandria database"}, "values": {"mean_charges_e": {"Ta": 1.58, "Ir": -1.33, "Au": -0.49}, "mean_basin_volumes_Å3": {"Ta": 12.7, "Ir": 19.3, "Au": 20.4}}, "ground_state": {"method": "r²SCAN", "program": "our DFT code", "energy_above_hull_meV_per_atom": 55, "magnetic_order": "none"}, "run_times": {"this_property": ["Our DFT code, r²SCAN single point with Bader charges (10 atoms, 550 k-points): 45 s on 4 vCPUs (Intel Xeon)."]}}